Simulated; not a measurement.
{"formula": "Pr2Rh3Ge5", "space_group": "Ibam", "property": "orbital make-up of the electronic states", "method": {"name": "r²SCAN, with Löwdin's projections of the states", "program": "our DFT code", "known_error": "In our tests on 61 crystals, our DFT code and VASP agreed within 0.05 eV on a centre and 1 point on a share nine times in ten, but another choice of orbitals often changes a share by 10 to 60% of itself, and typically moves a centre by 0.1 eV, or by 0.3 for an early metal's d and 0.7 for a metal's p."}, "notes": ["Our DFT code projects the states on free atoms' orbitals, made orthogonal by Löwdin's method, and our own script averages over energy, so counts and shares are approximate.", "A shell's centre is the mean energy of the middle 80% of its filled states, over all its element's atoms, and its marks are the means around their 10% and 90% points. Its count includes its share of the bonds, so a formally empty shell has one too.", "Energies are from the Fermi level, and states are counted down to −12 eV, or −17 for Pr 5d, Ge 4s and Ge 4p. A shell may have gaps between its marks, so its centre is a mean and needn't be a level. Weight in a distant band can pull a mark far out, and the centre too.", "Densities of states are of both spins, and are converged to about 5%, except beside narrow peaks and in dips. Those at the Fermi level are averaged over about 0.1 eV, so beside a steep edge they take in its tail.", "The rest of the states lies in shells that aren't named, such as most elements' outer s, or in no orbital, as between the atoms. Most metals' empty p shells aren't projected on, so their neighbours' counts and shares take in part of that weight.", "The d shell of Pr is wide enough to take in part of the neighbours' states, so its weight in the filled states and at the Fermi level can be too high.", "The remaining notes are on the crystal's structure and ground state.", "Pr is calculated as trivalent, with its 4f electrons held in the core, so their moment and levels are left out. Its PAW file is pslibrary's, regenerated with an added f projector that was set by agreement with VASP."], "caution": "The crystal's structure or ground state is in some doubt; see the notes after the results.", "values": {"filled_shells": {"Pr 5d": {"electrons_per_atom": 2.3, "centre_eV": -2.65, "lower_mark_eV": -8.0, "upper_mark_eV": -0.4}, "Rh 4d": {"electrons_per_atom": 8.4, "centre_eV": -2.84, "lower_mark_eV": -4.8, "upper_mark_eV": -1.2}, "Ge 4s": {"electrons_per_atom": 1.4, "centre_eV": -8.98, "lower_mark_eV": -11.2, "upper_mark_eV": -4.5}, "Ge 4p": {"electrons_per_atom": 2.7, "centre_eV": -3.41, "lower_mark_eV": -6.9, "upper_mark_eV": -0.8}}, "states_at_the_fermi_level_per_eV_per_atom": 0.42, "mean_states_per_eV_per_atom_in_ranges_from_the_fermi_level": {"−1.5 to 0 eV": 0.54, "−0.3 to 0 eV": 0.53, "0 to 0.3 eV": 0.44, "0 to 1.5 eV": 0.31}, "shares_at_the_fermi_level_percent": {"Rh 4d": 34, "Ge 4p": 32, "Pr 5d": 24, "Ge 4s": 4, "the rest": 5}, "states_at_the_fermi_level_per_eV_per_atom_of_its_element": {"Pr 5d": 0.51, "Rh 4d": 0.48, "Ge 4s": 0.034, "Ge 4p": 0.27}}, "structure": {"cell": {"a": 10.113, "b": 12.066, "c": 6.075}, "sites": [["Pr", "8j", 0.2316, 0.3676, 0], ["Rh", "4a", 0, 0, 0.25], ["Rh", "8j", 0.107, 0.64, 0], ["Ge", "4b", 0.5, 0, 0.25], ["Ge", "8g", 0, 0.2244, 0.25], ["Ge", "8j", 0.1579, 0.1005, 0]], "relaxed_in": "r²SCAN", "starting_structure": "a calculated one from the Materials Project"}, "ground_state": {"method": "r²SCAN", "program": "our DFT code", "energy_above_hull_meV_per_atom": 0, "magnetic_order_without_4f_moments": "antiferromagnetic", "kind_of_order_is_decided_in_this_method": false}, "notes_on_the_results": {"notes": ["Within 1.5 eV of the Fermi level the density of states, per eV and atom and averaged over about 0.1 eV, is highest (0.84) at the lower end of that range. Within 1.5 eV of the Fermi level it is lowest (0.21) at +0.55 eV.", "The remaining notes are on the crystal's structure and ground state.", "The magnetic order is undecided, since the lowest states are too close to rank with confidence. DFT often gives a metal weak moments, outside its 4f shells, that the real one lacks, so this one's may not be real. In the real crystal, ordered 4f spins can induce such weak moments, and set their order."]}, "run_times": {"this_property": ["Our DFT code, r²SCAN single point with density of states (40 atoms, 147 k-points, 720-point k-mesh for the density of states, spin-polarised): 22 min on 16 vCPUs (AMD EPYC)."]}}